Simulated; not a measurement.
{"formula": "Sr6Bi2AsSe", "space_group": "P2_1/c", "property": "band gap", "method": {"name": "HSE06, without phonons or spin–orbit coupling", "program": "dft", "known_error": "In our tests HSE06 left no gap in two magnets that are measured to have one of about 1 eV or more."}, "notes": ["The calculation keeps the crystal's symmetry, so it could miss a gap that needs orbitals or charges to order, or atoms to pair."], "caution": "The crystal's structure or ground state is in some doubt; see the notes after the results.", "values": {"band_gap_eV": 0.0}, "structure": {"cell": {"a": 7.69, "b": 8.703, "c": 13.577, "beta": 124.27}, "sites": [["Sr", "4e", 0.1149, 0.0493, 0.248], ["Sr", "4e", 0.2377, 0.6935, 0.063], ["Sr", "4e", 0.3852, 0.1848, 0.0639], ["Bi", "4e", 0.2899, 0.0957, 0.7479], ["As", "2a", 0, 0, 0], ["Se", "2d", 0.5, 0, 0.5]], "relaxed_in": "r²SCAN+rVV10", "starting_structure": "a calculated one from the Alexandria database"}, "ground_state": {"method": "r²SCAN+rVV10", "program": "dft", "energy_above_hull_meV_per_atom": 104, "band_gap_eV": 0.0, "band_gap_with_spin_orbit_eV": 0.0, "magnetic_order": "ferromagnetic", "kind_of_order_is_decided_in_this_method": false}, "notes_on_the_results": {"notes": ["The valence and conduction bands overlap, by at least 0.63 eV.", "Neither spin has a gap at the Fermi level in HSE06.", "The remaining notes are on the crystal's structure and ground state.", "The magnetic order is undecided, since a rougher run with opposed spins, which are slight within the atomic spheres, ended near or below parallel spins and wasn't followed up. DFT often gives a metal weak moments that the real one lacks, so this one's may not be real."]}, "run_times": {"this_property": ["HSE06 single point with band energies (20 atoms, 18 k-points, bands at 8 k-points, spin-polarised): 41 s on 32 vCPUs (AMD EPYC)."]}}